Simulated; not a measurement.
{"fragment": "HCOOH", "formula": "CH2O2", "covered_by": "(Cp)*, 3 in the cell, or 1.9 a nm²", "abbreviations": {"Cp": "cyclopentadienyl, C5H5"}, "face": "Ir(111)", "about": "Part of a network of reactions for the thermal atomic layer deposition of Ir on itself. The slab was cut from the crystal at rev-vdW-DF2's lattice (a = 3.859 Å), and is 11.1 Å thick, with its lowest 67% of atoms held. In rev-vdW-DF2's tests of this slab with Cl, CO and an adatom, a finer k-mesh than the energies' moved an energy of adsorption by up to 0.02 eV (1.0%), a wider cell (where the site was the same) by 0.05 eV (2.3%), and more held layers by 0.06 eV (2.9%), where the percentages are of those energies' mean size.", "method": "Plane-wave PAW DFT in our DFT code. rev-vdW-DF2 made the structures and vibrations, from starts that learned potentials proposed, and r²SCAN+rVV10, optB88-vdW and RPBE are single points on those structures. optB88-vdW is close kin to rev-vdW-DF2, so their agreement shows little. RPBE has no dispersion, so it binds large fragments too weakly, to the slab and to each other. A star marks what is adsorbed. Energies are electronic, with no zero-point energy unless they say so. PET-MAD ran with D3 dispersion. The slab is Ir150, with its lowest 100 atoms held, in a cell of 1.61 nm² by 30 Å, with a dipole correction. Its k-mesh is 2×2 shifted for structures and 3×3 shifted for energies, which are extrapolated from a Gaussian smearing of 0.2 eV. Each energy had a search for lower electronic states. rev-vdW-DF2's also tested for a magnet, and the other methods have spin only where it found one. In a bond or a structure the slab's atoms are marked (s) and the layer's (l), and z is from the slab's highest atom under the layer alone. Atoms count as bonded within 1.22 times the sum of their covalent radii plus 0.1 Å, and hollows of different stacking aren't told apart. Wavenumbers are with the slab held still, so by the reduced mass the stretch of a bond to one of its atoms is too low, by up to about half where that atom is much the lighter. The layer is held still too, so the stretch of a heavy atom's bond to one of its light atoms can be several times too low. The layer's copies are spectators, and whatever the equation names is added to them. Every structure has that same count, which stay whole on the slab but are arranged anew, and its energy is taken against the layer alone, as its own search arranged it, which needn't be the lowest way. What is added can squeeze the spectators into the rest of a small cell, which can cost more than on a wide face at this coverage. Only a metal atom that is added, bare or in a complex, may bond to spectators, and not if one of its ligands is their like. Any other bond to one counts as another species, and so as another step. Whether such a layer would form, or last at a process's temperature, isn't tested here.", "the_layer_alone_in_rev-vdW-DF2": {"copies_by_their_bonds": {"C to 1 Ir (×5)": 3}}, "known_errors": ["Against 9 binding energies of H, O and small molecules on Ru, Rh and Ir, derived from measurements, the mean absolute error was 0.33 eV (29% of the mean size) in rev-vdW-DF2, 0.49 (43%) in r²SCAN+rVV10, 0.33 (29%) in optB88-vdW and 0.29 (25%) in RPBE. In rev-vdW-DF2, all of them were too strong. RPBE's error is mostly that of NH₃ and two alkanes, which it binds too weakly or not at all. In rev-vdW-DF2, 7 differences between them of over 0.2 eV (0.61 on average) were 25% off, and 100% had the right sign. So rev-vdW-DF2 missed our pass mark (0.2 eV and 25%, with differences under 50% off and 85% right in sign). Trends between faces are barely tested. No measured case had a halogen, a precursor or a large ligand, or was on Mo or a compound.", "That check is of clean faces. Among spectators only two values were checked, water's binding among O on Ru and CO's barrier to burning among O on Rh (with 0.44 of a layer, against the measured 0.5), and the mean absolute error was 0.18 eV (20% of the mean size) in rev-vdW-DF2, 0.33 (37%) in r²SCAN+rVV10, 0.18 (21%) in optB88-vdW and 0.27 (30%) in RPBE. These are too few for a pass.", "A lower arrangement may exist. A fragment that is no step's reactant has seldom had such a start.", "Of 161 random states and tops on covered faces, a search twice as long from another seed found one lower by over 0.1 eV for 29 (18%), by 1.12 eV at most, and only a higher one for 25. It found one for 1 of the 2 that had none.", "In 14 random cases with no spin in the narrower cells, VASP's r²SCAN+rVV10 gave the saddles' heights over their two ends within 0.008 eV of this program's on average (1.0% of their mean size), and 0.04 eV at worst."], "search": "The learned potential PET-MAD relaxed 73 starts, and then 32 changes to the lowest. Some were set aside, as it broke up (4 starts). Another learned potential relaxed the lowest again. DFT relaxed 4 of the proposed structures.", "reaction": "HCOOH(g) → HCOOH*", "its_energy_eV": {"covered": {"rev-vdW-DF2": -0.6, "r²SCAN+rVV10": -0.82, "optB88-vdW": -0.63, "RPBE": 0.29, "range": "1.11 eV, 190% of their mean size (0.22 eV without RPBE)", "signs": "differ, but only by RPBE's"}, "clean": {"rev-vdW-DF2": -0.74, "r²SCAN+rVV10": -0.96, "optB88-vdW": -0.75, "RPBE": -0.06}}, "rise_from_the_clean_face_eV": {"rev-vdW-DF2": 0.14, "r²SCAN+rVV10": 0.14, "optB88-vdW": 0.13, "RPBE": 0.34, "range": "0.21 eV, 112% of their mean size (0.01 eV without RPBE)", "signs": "agree"}, "in_rev-vdW-DF2": {"bonded": "O to 1 Ir", "bonded_on_the_clean_face": "O to 1 Ir", "bonds_to_the_slab_Å": {"O1–Ir(s)": [2.23]}, "own_bonds_Å": {"O1–C2": 1.24, "C2–H3": 1.1, "C2–O4": 1.31, "O4–H5": 1.03}, "bader_charge_e": -0.05, "bader_charges_e": {"O1": -1.11, "C2": 1.57, "H3": 0.08, "O4": -1.12, "H5": 0.53}, "work_function_eV": {"the_layer_alone": 4.04, "with_it": 3.85}, "wavenumbers_cm-1": "55 80 94 154 225 264 665 680 965 1166 1300 1354 1588 2561 2976", "to_the_nearest_spectators_Å": ["O4–H(l) 2.78", "O1–H(l) 3.15", "O4–H(l) 3.92"], "structure_Å": "O1 0.00 0.00 2.11; C2 -0.75 0.46 2.98; H3 -0.51 0.28 4.04; O4 -1.84 1.16 2.81; H5 -2.00 1.32 1.80; Ir(s) -0.22 0.15 -0.11; H(l) -4.59 0.88 2.49; H(l) 2.67 -1.63 2.47; H(l) -4.27 -1.91 2.57"}, "notes": ["Some of the clean face's values are from a cell of another width."], "run_times": ["a search for a fragment's layers with the learned potential PET-MAD (230 atoms): 4,885 s on 16 vCPUs (AMD EPYC).", "anneals by molecular dynamics, and relaxations with a learned potential, and not DFT (180 atoms): 146 s on one shared H100.", "relaxations with a learned potential, and not DFT, 2 runs (180 to 185 atoms): 1 to 2 s each on one shared H100.", "rev-vdW-DF2 relaxation of a slab in our DFT code, 8 runs (180 to 185 atoms): 257 to 1,360 s each on 16 vCPUs (AMD EPYC, Intel Xeon).", "a run of our DFT code that needed more memory, 3 runs (180 to 185 atoms): 291 to 520 s each on 16 vCPUs (AMD EPYC, Intel Xeon).", "rev-vdW-DF2 single point on a slab in our DFT code, with a search for lower electronic states, 3 runs (180 to 185 atoms): 704 to 884 s each on 32 vCPUs (AMD EPYC).", "a search for a fragment's poses with the learned potential PET-MAD (155 atoms): 1,364 s on 16 vCPUs (AMD EPYC).", "a search for a fragment's poses among spectators with the learned potential PET-MAD (185 atoms): 731 s on 16 vCPUs (AMD EPYC).", "r²SCAN+rVV10 single point on a slab in our DFT code, with a search for lower electronic states, 2 runs (180 to 185 atoms): 746 to 756 s each on 16 vCPUs (AMD EPYC).", "optB88-vdW single point on a slab in our DFT code, with a search for lower electronic states, 2 runs (180 to 185 atoms): 322 to 331 s each on 16 vCPUs (AMD EPYC).", "RPBE single point on a slab in our DFT code, with a search for lower electronic states, 2 runs (180 to 185 atoms): 235 to 288 s each on 16 vCPUs (AMD EPYC, Intel Xeon).", "rev-vdW-DF2 single point on a slab in our DFT code, with a search for lower electronic states (180 atoms): 118 s on 16 vCPUs (AMD EPYC).", "rev-vdW-DF2 force constants of an adsorbate by finite differences in our DFT code (185 atoms): 1,581 s on 16 vCPUs (AMD EPYC)."]}